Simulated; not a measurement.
{"formula": "K2LaBiS4", "space_group": "P2/m", "property": "band gap", "method": {"name": "HSE06, without phonons or spin–orbit coupling, but for the values that name the coupling", "program": "dft", "known_error": "In our tests on 56 compounds of Tl, Pb or Bi, HSE06 without spin–orbit coupling missed the measured gap by 0.5 eV on average, and was usually too wide."}, "notes": ["The change that spin–orbit coupling makes to the gap is from HSE06 made self-consistent with it.", "In our tests on 16 gaps under 4 eV, HSE06 with the coupling was 0.2 eV narrower than measured on average, and it can be 1 eV narrower in an ionic crystal.", "Coordinates of k are in the reciprocal axes of the conventional cell."], "values": {"band_gap_eV": 2.77, "gap_type": "indirect", "valence_top_at": "zone-boundary point k = (0, 0.5, 0.5)", "conduction_bottom_at": "zone-boundary point k = (0, 0, 0.5)", "least_direct_gap_eV": 2.92, "least_direct_gap_at": "zone-boundary point k = (0.5, 0, 0)", "band_gap_with_spin_orbit_eV": 2.29, "least_direct_gap_with_spin_orbit_eV": 2.4}, "structure": {"cell": {"a": 7.253, "b": 4.194, "c": 7.68, "beta": 108.34}, "sites": [["K", "1a", 0, 0, 0], ["K", "1e", 0.5, 0.5, 0], ["La", "1f", 0, 0.5, 0.5], ["Bi", "1g", 0.5, 0, 0.5], ["S", "2m", 0.2419, 0, 0.7133], ["S", "2n", 0.2661, 0.5, 0.2868]], "relaxed_in": "r²SCAN+rVV10", "starting_structure": "a calculated one from the Alexandria database"}, "ground_state": {"method": "r²SCAN+rVV10", "program": "dft", "energy_above_hull_meV_per_atom": 0, "band_gap_eV": 2.4, "band_gap_with_spin_orbit_eV": 1.95, "magnetic_order": "none"}, "run_times": {"this_property": ["HSE06 single point with band energies (8 atoms, 48 k-points, bands at 5 k-points): 15 s on 16 vCPUs (Intel Xeon).", "HSE06 single point (8 atoms, 16 k-points): 6 s on 16 vCPUs (AMD EPYC).", "HSE06+SOC single point (8 atoms, 16 k-points): 21 s on 16 vCPUs (AMD EPYC).", "Together these used 11 vCPU-minutes."]}}